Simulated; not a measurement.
{"formula": "CeMn2GeN", "space_group": "Cmcm", "property": "band gap", "method": {"name": "HSE06, without phonons or spin–orbit coupling", "program": "dft", "known_error": "In our tests HSE06 left no gap in two magnets that are measured to have one of about 1 eV or more."}, "notes": ["The calculation keeps the crystal's symmetry, so it could miss a gap that needs orbitals or charges to order, or atoms to pair.", "The remaining notes are on the crystal's structure and ground state.", "r²SCAN leaves the 4f electron of trivalent Ce at the Fermi level, which can make an insulator a metal. A partly filled 4f shell has several states in r²SCAN, and a calculation can end in one that is up to 0.1 eV per atom above the lowest.", "r²SCAN can give a metal moments that are too large, or that the real one lacks, and can choose the wrong order.", "r²SCAN's large moments on Mn made several metals' volumes over 5% too large in our tests."], "caution": "Some of these results are doubtful; see the notes after them.", "structure": {"cell": {"a": 3.857, "b": 11.45, "c": 7.323}, "sites": [["Ce", "4c", 0, 0.4592, 0.25], ["Mn", "8f", 0, 0.1628, 0.0564], ["Ge", "4c", 0, 0.7334, 0.25], ["N", "4a", 0, 0, 0]], "relaxed_in": "r²SCAN", "starting_structure": "a calculated one from the Alexandria database"}, "values": {"band_gap_eV": 0.0}, "ground_state": {"method": "r²SCAN", "program": "dft", "energy_above_hull_meV_per_atom": 0, "band_gap_eV": 0.0, "magnetic_order": "ferrimagnetic", "kind_of_order_is_decided_in_this_method": false}, "notes_on_the_results": {"notes": ["The bands touch, cross or nearly do, so any gap is under 0.05 eV.", "The band edges aren't followed once the gap has closed, so how far the bands overlap or have crossed is unknown.", "It isn't counted as a half-metal in HSE06: the minority spin has a gap of 0.11 eV, but the Fermi level lies at or beyond its lower edge.", "HSE06's state is the lower of two that were found with the d or f orbitals filled differently, by 7 meV per atom.", "The remaining notes are on the crystal's structure and ground state.", "The magnetic order is undecided, since the lowest states are too close to rank with confidence.", "In its magnetic order, a distortion shifts atoms by up to 0.01 Å, which is averaged out in the structure that is given.", "The ground state's bands, in r²SCAN, touch or overlap only slightly, and that functional can close a real gap."]}, "run_times": {"this_property": ["HSE06 single point with band energies, 2 runs (10 atoms, 96 k-points, bands at 5 k-points, spin-polarised): 15 to 17 min each on 16 vCPUs (Intel Xeon).", "PBEsol+U single point, with its SCF unconverged (10 atoms, 24 k-points, spin-polarised): 2.0 min on 4 vCPUs (Intel Xeon).", "PBEsol+U single point, 2 runs (10 atoms, 24 k-points, spin-polarised): 16 s to 4.3 min each on 4 vCPUs (Intel Xeon).", "PBEsol+U search for the lowest filling of the orbitals (10 atoms, 24 k-points, spin-polarised, light settings): 3.0 min on 4 vCPUs (Intel Xeon).", "Together these used 9.1 vCPU-hours."]}}